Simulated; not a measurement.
{"formula": "NH4PH2S2", "space_group": "Cmme", "property": "relaxed structure and formation energy", "method": {"name": "r²SCAN+rVV10", "program": "dft", "known_error": "On molecular and organic crystals with hydrogen in our tests, none with a Hubbard U, it put 14 formation energies 0.1 eV per atom below their measured enthalpies, and made volumes 5% too small, on average. Its competing phases and elements may have used any of our builds. Put on one zero, their energies agreed within 0.13 meV per atom in nine of ten, but about one magnetic run in fifty ended in another state."}, "notes": ["A learned potential took the relaxation's first steps, and DFT finished it. No distortion of lower symmetry was looked for, except any that an order of spins or orbitals brings, so the crystal may be unstable against one.", "The hull is built from a list of measured and predicted phases of these elements, in the same method. Most of those were relaxed by a learned potential and then loosely by DFT, which in a few left the potential's cell as it was.", "The formation energy leaves out zero-point energy, which matters with so much hydrogen, and in our tests those of compounds rich in N–H bonds lay 0.06 to 0.19 eV per atom below their measured enthalpies.", "The cohesive energy is relative to free atoms, and not to free molecules.", "A label such as H1 counts that element's sites, in the structure's order.", "Our list of phases has no other structure of this formula, so none was compared.", "In a crystal of molecules, the gap in r²SCAN+rVV10 was typically 35 to 45% narrower than by G₀W₀ in our tests."], "structure": {"cell": {"a": 8.581, "b": 13.605, "c": 4.166}, "sites": [["N", "4a", 0.25, 0, 0], ["H", "8n", 0.1267, 0.25, 0.0771], ["H", "16o", 0.1812, 0.0439, 0.8565], ["P", "4g", 0, 0.25, 0.2924], ["S", "8m", 0, 0.1207, 0.5216]], "relaxed_in": "r²SCAN+rVV10", "before_relaxation": {"source": "a calculated one, made by putting other elements into a structure from the Materials Project or the Crystallography Open Database and relaxing it with the learned potential PET-OMat", "space_group": "Cmme", "cell": {"a": 8.94, "b": 13.681, "c": 4.168}, "sites": [["N", "4a", 0.25, 0, 0], ["H", "8n", 0.1223, 0.25, 0.0968], ["H", "16o", 0.1828, 0.044, 0.8559], ["P", "4g", 0, 0.25, 0.3129], ["S", "8m", 0, 0.1208, 0.543]]}}, "values": {"formation_energy_eV_per_atom": -0.33, "energy_above_hull_meV_per_atom": 0, "cohesive_energy_eV_per_atom": 3.18, "band_gap_eV": 3.4, "gap_is_direct": false, "least_direct_gap_eV": 3.46, "density_g_per_cm3": 1.57, "volume_Å3_per_atom": 12.16, "magnetic_order": "none", "dimensions_of_bonding": 0, "is_polar": false, "nearest_neighbours_Å": {"N–H": 1.03, "H–P": 1.41, "P–S": 2.0}, "neighbours": {"N": "4 H at 1.03 Å", "H1": "1 P at 1.41 Å", "H2": "1 N at 1.03 Å, facing 1 S at 2.34 Å (N–H···S 171°)", "P": "2 H at 1.41 Å (101° apart) and 2 S at 2.00 Å (S–P–S 123°)", "S": "1 P at 2.00 Å"}, "lowest_mixture_of_other_formulas": [{"formula": "(NH4)2P2H2S6", "space_group": "P-1", "share_of_atoms": 0.6, "formation_energy_eV_per_atom": -0.383, "structure_is_from": "our own calculations"}, {"formula": "(NH4)2S", "space_group": "Fm-3m", "share_of_atoms": 0.22, "formation_energy_eV_per_atom": -0.377, "structure_is_from": "OQMD"}, {"formula": "PH3", "space_group": "Pnma", "share_of_atoms": 0.16, "formation_energy_eV_per_atom": -0.027, "structure_is_from": "our own calculations"}, {"formula": "H2", "space_group": "I4/mmm", "share_of_atoms": 0.02, "formation_energy_eV_per_atom": -0.004, "structure_is_from": "the Materials Project"}], "energy_above_that_mixture_meV_per_atom": -13}, "notes_on_the_results": {"notes": ["The strongest bonds, judged by their lengths, form separate NH₄ and PH₂S₂ groups, and the shortest contact between those is H–H at 2.21 Å. That joins two of one kind of part, and not parts of different kinds. Between atoms other than H it is S–S at 3.29 Å.", "The formation energy is relative to N₂ molecules, H₂ molecules, black P (measured enthalpies usually start from red P or else from white P, which lies higher) and orthorhombic S₈.", "The relaxed crystal is itself among the listed phases, one from our own calculations.", "No moments survive from a start with parallel spins.", "The band gap is indirect, from the zone-boundary point k = (0, 1, 0) to Γ. The least direct gap lies at Γ. Here k is in the reciprocal axes of the conventional cell."]}, "run_times": {"relaxation_and_ground_state": ["r²SCAN+rVV10 single point (20 atoms, 40 k-points, spin-polarised): 13 s on 4 vCPUs (Intel Xeon).", "r²SCAN+rVV10 relaxation, 2 runs (20 atoms): 8 s (150 k-points, 2 steps) and 12 s (40 k-points, 10 steps) on 16 vCPUs (Intel Xeon).", "r²SCAN+rVV10 single point with band energies, 2 runs (20 atoms, 54 k-points): 5 s (bands at 22 k-points) and 12 s (bands at 70 k-points) on 16 vCPUs (Intel Xeon).", "Together these used 11 vCPU-minutes."]}}